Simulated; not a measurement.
{"material": "Rh(111) on ZrO₂(101) (tetragonal zirconia structure)", "family": "metal films on oxides and halides", "design": {"metal": "Rh(111)", "substrate": "t-ZrO2(101)"}, "interface": "Rh(111) on ZrO₂(101) (tetragonal zirconia structure)", "metal_structure": "fcc", "model": "A clean film on a clean face, at 0 K. It is strained to a common cell with at least six of its atoms to a layer, and never to a smaller one or a multiple of that, even where the two lattices match, so it usually meets the face at many different sites. The work of adhesion is the work to part them, or twice the metal's surface energy if that is less. The contact angle follows from it by the Young–Dupré equation.", "method": "r²SCAN+rVV10 with PAW at 450 eV, in the DFT code. The learned potential PET-MAD searched for the face's reconstruction and the film's placing, and DFT relaxed the lowest that it found, with the ceramic's lower half held and the film's outer layers rigid. There is no dipole correction. Each material's crystal and surface energy, and an insulator's band edges, were calculated once beforehand, and aren't among this design's timed runs.", "check_against_measurements": {"summary": "The work of adhesion was compared with published wetting, mostly read at second hand (Harding 1970, Ogino 1973, Li 1992, Gladkikh 2015, and others). Nearly all is of liquid drops, whose works were divided by 0.78, the median ratio of the liquids' measured tensions to the calculated surface energies. On 46 pairs, changes were 0.73 J/m² off, against 0.84 for predicting none, but changes of substrate alone were no better than predicting none, and Fe, Co and Ni on silica came out about 1 J/m² too low. So the least change is supported only for a change of metal. A single contact angle, fitted to all pairs, does better, at 0.60. Pairs that reacted in the laboratory were left out, though some are allowed here, such as Ti on MgO. The angle was not scored, and the height and the barrier are unchecked. Three pairs that were found later, on Y₂O₃ and BaTiO₃, were missed by 0.4 to 0.6 J/m², and leave those figures nearly as they are. Only 16 of the listed crystals were compared, so the rest are unchecked, as are films of Sb, Bi and compounds.", "properties": {"work of adhesion": {"bar": "missed, with an error in a change of 0.73 J/m² where at most 0.45 was allowed, and 73% of signs right where 80% were needed", "least_change_taken_as_resolved": "0.8 J/m²"}}, "failed": {"a work of adhesion's change between two substrates": "an error in a change of 0.68 J/m², against a bar of 0.45 and 0.60 for predicting no change"}}, "work_of_adhesion_J_per_m2": 1.56, "work_to_part_J_per_m2": 1.56, "work_to_part_before_sides_relax_J_per_m2": 1.86, "work_to_part_by_PET_MAD_J_per_m2": 1.09, "given_back_as_sides_relax_J_per_m2": {"film": 0.04, "ceramic": 0.26}, "contact_angle_degrees": 115, "metal_surface_energy_J_per_m2": 2.67, "ceramic_surface_energy_mean_of_both_faces_J_per_m2": 1.48, "first_layer_above_highest_ceramic_atom_angstrom": 2.0, "first_layer_to_nearest_ceramic_atom": {"Rh–O": {"least_angstrom": 2.05, "mean_angstrom": 2.57, "film_atoms": 7, "film_atoms_near_the_least": 3, "near_means_within_angstrom": 0.35}, "Rh–Zr": {"least_angstrom": 2.67, "mean_angstrom": 3.15, "film_atoms": 7, "film_atoms_near_the_least": 1, "near_means_within_angstrom": 0.35}}, "in_the_top_angstrom_of_a_cell_of_the_bare_face": "2 O and 2 Zr", "area_angstrom2": 45.4, "film_principal_strains": [0.0299, 0.0141], "angle_as_laid_between_film_shortest_in_plane_bond_and_face_shortest_repeat_degrees": 19.4, "k_mesh": [4, 4, 1], "electron_barrier_with_HSE06_edges_eV": 2.33, "ceramic_HSE06_gap_on_its_mesh_eV": 5.71, "barrier_range_over_the_middle_atoms_eV": 0.69, "barrier_definition": "The bulk's HSE06 conduction edge, lined up on the electrostatic potential at the slab's middle atoms, less the slab's r²SCAN+rVV10 Fermi level. The range is the span of those atoms' line-ups. That span is between single sites of a thin, relaxed slab, and isn't the mean's error. In 173 test designs the innermost atoms alone moved the mean by at most about 0.25 eV.", "bulk_HSE06_and_r2SCAN_edges_seconds_on_16_CPUs": 43, "structure_relaxed_by_PET_MAD": {"cell_angstrom": [[0.0, -7.187, 0.0], [6.321, -3.593, 0.0], [0.0, 0.0, 27.18]], "elements": ["O", "O", "O", "O", "Zr", "Zr", "Zr", "Zr", "O", "O", "O", "O", "O", "O", "O", "O", "Zr", "Zr", "Zr", "Zr", "O", "O", "O", "O", "O", "O", "O", "O", "Zr", "Zr", "Zr", "Zr", "O", "O", "O", "O", "Rh", "Rh", "Rh", "Rh", "Rh", "Rh", "Rh", "Rh", "Rh", "Rh", "Rh", "Rh", "Rh", "Rh", "Rh", "Rh", "Rh", "Rh", "Rh", "Rh", "Rh", "Rh", "Rh", "Rh", "Rh", "Rh", "Rh", "Rh"], "positions_angstrom": [[5.3, -5.202, 5.5], [5.3, -8.796, 5.5], [1.806, -7.143, 5.751], [1.806, -3.549, 5.751], [0.832, -5.314, 6.36], [0.832, -1.721, 6.36], [4.074, -7.261, 6.455], [4.074, -3.668, 6.455], [3.239, -5.397, 7.049], [3.239, -8.99, 7.049], [5.955, -7.078, 7.276], [5.955, -3.484, 7.276], [1.065, -5.293, 8.438], [1.065, -1.7, 8.438], [3.822, -7.187, 8.737], [3.822, -3.594, 8.737], [2.968, -5.39, 9.327], [2.968, -1.797, 9.327], [6.129, -7.187, 9.327], [6.129, -3.594, 9.327], [5.233, -5.379, 9.771], [5.288, -8.974, 10.056], [1.69, -7.048, 10.227], [1.692, -3.584, 10.227], [3.203, -5.314, 11.515], [3.075, -8.918, 11.357], [5.846, -7.058, 11.74], [5.882, -3.693, 11.742], [5.004, -5.38, 12.569], [5.033, -8.973, 12.264], [1.842, -7.162, 12.272], [1.876, -3.573, 12.269], [0.906, -5.358, 12.774], [1.065, -1.802, 13.061], [3.702, -7.307, 13.198], [3.771, -3.316, 13.186], [4.026, -9.989, 15.166], [3.165, -7.341, 15.184], [2.216, -12.011, 15.259], [1.262, -9.409, 15.14], [6.704, -10.449, 15.244], [5.828, -15.053, 15.244], [4.939, -12.507, 15.244], [3.682, -11.485, 17.373], [2.809, -8.914, 17.311], [1.916, -6.37, 17.355], [1.012, -10.941, 17.347], [6.432, -11.972, 17.372], [5.484, -9.429, 17.35], [4.627, -14.061, 17.383], [3.405, -13.028, 19.493], [2.502, -10.462, 19.493], [1.599, -7.895, 19.493], [0.696, -5.328, 19.493], [6.114, -13.542, 19.493], [5.211, -10.975, 19.493], [4.308, -8.408, 19.493], [4.007, -9.948, 21.68], [3.104, -7.382, 21.68], [2.201, -12.002, 21.68], [1.298, -9.435, 21.68], [6.716, -10.462, 21.68], [5.813, -15.082, 21.68], [4.91, -12.515, 21.68]]}, "structure_relaxed_by_DFT": {"cell_angstrom": [[0.0, -7.187, 0.0], [6.321, -3.593, 0.0], [0.0, 0.0, 27.18]], "elements": ["O", "O", "O", "O", "Zr", "Zr", "Zr", "Zr", "O", "O", "O", "O", "O", "O", "O", "O", "Zr", "Zr", "Zr", "Zr", "O", "O", "O", "O", "O", "O", "O", "O", "Zr", "Zr", "Zr", "Zr", "O", "O", "O", "O", "Rh", "Rh", "Rh", "Rh", "Rh", "Rh", "Rh", "Rh", "Rh", "Rh", "Rh", "Rh", "Rh", "Rh", "Rh", "Rh", "Rh", "Rh", "Rh", "Rh", "Rh", "Rh", "Rh", "Rh", "Rh", "Rh", "Rh", "Rh"], "positions_angstrom": [[5.3, -5.202, 5.5], [5.3, -8.796, 5.5], [1.806, -7.143, 5.751], [1.806, -3.549, 5.751], [0.832, -5.314, 6.36], [0.832, -1.721, 6.36], [4.074, -7.261, 6.455], [4.074, -3.668, 6.455], [3.239, -5.397, 7.049], [3.239, -8.99, 7.049], [5.955, -7.078, 7.276], [5.955, -3.484, 7.276], [1.065, -5.293, 8.438], [1.065, -1.7, 8.438], [3.822, -7.187, 8.737], [3.822, -3.594, 8.737], [2.968, -5.39, 9.327], [2.968, -1.797, 9.327], [6.129, -7.187, 9.327], [6.129, -3.594, 9.327], [5.234, -5.378, 9.775], [5.275, -8.975, 10.014], [1.7, -7.068, 10.205], [1.698, -3.571, 10.21], [3.194, -5.317, 11.481], [3.089, -8.921, 11.354], [5.851, -7.084, 11.695], [5.886, -3.67, 11.699], [5.02, -5.385, 12.532], [5.032, -8.975, 12.234], [1.853, -7.164, 12.249], [1.887, -3.58, 12.252], [0.932, -5.363, 12.788], [1.042, -1.807, 13.001], [3.71, -7.278, 13.161], [3.786, -3.335, 13.151], [4.025, -9.994, 15.123], [3.165, -7.35, 15.14], [2.194, -12.011, 15.201], [1.267, -9.406, 15.087], [6.714, -10.445, 15.2], [5.827, -15.072, 15.202], [4.94, -12.51, 15.196], [3.678, -11.488, 17.324], [2.805, -8.923, 17.26], [1.916, -6.372, 17.315], [1.01, -10.952, 17.31], [6.435, -11.985, 17.328], [5.486, -9.435, 17.31], [4.617, -14.065, 17.338], [3.404, -13.033, 19.434], [2.501, -10.466, 19.434], [1.598, -7.899, 19.434], [0.695, -5.332, 19.434], [6.113, -13.546, 19.434], [5.21, -10.979, 19.434], [4.307, -8.413, 19.434], [4.006, -9.953, 21.621], [3.103, -7.386, 21.621], [2.2, -12.006, 21.621], [1.297, -9.439, 21.621], [6.715, -10.466, 21.621], [5.812, -15.086, 21.621], [4.909, -12.52, 21.621]]}, "run_times": ["search of a film's placings with PET-MAD (64 atoms): 85 s on 16 vCPUs (AMD EPYC).", "r²SCAN+rVV10 relaxation of a slab, 5 runs (28 to 64 atoms): 25 to 103 s each on 16 vCPUs (AMD EPYC).", "r²SCAN+rVV10 levels of a slab (64 atoms): 38 s on 16 vCPUs (AMD EPYC)."]}